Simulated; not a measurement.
{"formula": "Bi3Mn4O12(NO3)", "space_group": "P312", "property": "altermagnetism and spin splitting", "method": {"name": "r²SCAN+U+rVV10 (U = 1.7 eV on Mn)", "program": "dft", "known_error": "Its classing of a given order agreed with a second analysis for all 137 antiferromagnets in our tests, so it is as sure as the calculated order and structure."}, "notes": ["In the calculated order, spins are opposed in 1/3 of the Mn1–Mn2 pairs at 2.86 Å. An element's sites are numbered as they come in the structure. The real crystal's pattern can be another.", "The values leave out spin–orbit coupling.", "The remaining notes are on the crystal's structure and ground state.", "In our tests on oxides, the gap in r²SCAN with a U missed measured ones by 0.5 eV on average, and was about as often too wide as too narrow.", "With spin–orbit coupling a gap in r²SCAN+U+rVV10 is usually too narrow, so it needn't be nearer the real one than the gap without.", "r²SCAN+U+rVV10 can choose the wrong magnetic order, or give one to a crystal that really has none."], "caution": "The crystal's structure or ground state is in some doubt; see the notes after the results.", "values": {"is_altermagnet": false, "largest_spin_moment_within_a_sphere_μB": 2.55, "best_other_order_less_best_altermagnet_meV_per_magnetic_atom": -2.4}, "measured": ["Measured on Bi3Mn4O12(NO3) (phase not stated): ordered moment 1.8 μB (for Mn, 3 K, field-induced antiferromagnetic order at 10 T; no long-range order in zero field, neutron powder diffraction)."], "structure": {"cell": {"a": 4.961, "c": 13.037}, "sites": [["Bi", "1a", 0, 0, 0], ["Bi", "2g", 0, 0, 0.3565], ["Mn", "2h", "1/3", "2/3", 0.1862], ["Mn", "2i", "2/3", "1/3", 0.1866], ["N", "1d", "1/3", "2/3", 0.5], ["O", "3k", 0.4792, 0.5208, 0.5], ["O", "6l", 0.0008, 0.3634, 0.7297], ["O", "6l", 0.3762, 0.0003, 0.1093]], "relaxed_in": "r²SCAN+U+rVV10 (U = 1.7 eV on Mn)", "starting_structure": "a calculated one from the Open Quantum Materials Database"}, "ground_state": {"method": "r²SCAN+U+rVV10", "program": "dft", "energy_above_hull_meV_per_atom": 0, "magnetic_order": "antiferromagnetic"}, "notes_on_the_results": {"notes": ["It isn't an altermagnet, since a translation takes one spin's atoms to the other's, which makes the two spins' bands the same at every k-point. Of the orders that were searched, the best altermagnet lies 2.4 meV per Mn higher. That compares the best order of each sort on the structure and k-points of the search's rougher runs, and so leaves out what each gains by relaxing.", "The remaining notes are on the crystal's structure and ground state.", "In rougher runs, whose k-points may differ, another magnetic order lies only 2.8 meV per Mn above the one that is given, and has a gap in r²SCAN+U+rVV10 that is about 0.4 eV wider.", "The ground state's band edges weren't searched for again with spin–orbit coupling, so its gap with that may be too wide."]}}